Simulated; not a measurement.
{"formula": "Al2SiO5", "space_group": "P-1", "property": "point defect", "of": {"defect": "Si on Al's site", "site": ["Al", "2i", 0.042, 0.3246, 0.296]}, "method": {"name": "HSE06 supercell at one k-point, with the atoms relaxed from where r²SCAN left them after a search in PBEsol, and corrected for its size, with r²SCAN's changes of energy in a larger supercell of 224 atoms", "program": "VASP 6.6.1, with our DFT code for the band gap and the permittivities, and pydefect 0.10.1 for the correction", "known_error": "This sort of defect wasn't checked systematically, but donors' levels deeper than 0.1 eV were 0.3 eV from measured ones on average, and anion vacancies' 0.5 eV; those tests had no larger supercell and no relaxation in the hybrid."}, "notes": ["Only the nearest neighbours are listed, so longer bonds may be left out. An element's sites are numbered in the order in which the structure lists them.", "The remaining notes are on the crystal's structure and ground state.", "The gap in r²SCAN is typically 20 to 30% too narrow, by our tests."], "caution": "Some of these results are doubtful; see the notes after them.", "structure": {"cell": {"a": 5.572, "b": 7.126, "c": 7.851, "alpha": 74, "beta": 89.98, "gamma": 78.88}, "sites": [["Al", "2i", 0.042, 0.3246, 0.296], ["Al", "2i", 0.1405, 0.9004, 0.3864], ["Al", "2i", 0.3357, 0.1115, 0.083], ["Al", "2i", 0.4504, 0.7028, 0.6988], ["Si", "2i", 0.2065, 0.7037, 0.065], ["Si", "2i", 0.3106, 0.2912, 0.6684], ["O", "2i", 0.0344, 0.2911, 0.0533], ["O", "2i", 0.0711, 0.2823, 0.5547], ["O", "2i", 0.1392, 0.8785, 0.6307], ["O", "2i", 0.1669, 0.8914, 0.1524], ["O", "2i", 0.2558, 0.4983, 0.2309], ["O", "2i", 0.2555, 0.501, 0.7249], ["O", "2i", 0.3192, 0.1223, 0.3151], ["O", "2i", 0.3711, 0.1094, 0.8532], ["O", "2i", 0.4352, 0.7167, 0.9354], ["O", "2i", 0.4549, 0.7249, 0.4546]], "relaxed_in": "r²SCAN", "starting_structure": "a measured one from the Crystallography Open Database"}, "values": {"host_band_gap_eV": 7.72, "stable_charges": null, "transition_levels": [{"charges": "+1/-1", "above_valence_band_eV": null, "below_conduction_band_eV": null}]}, "ground_state": {"method": "r²SCAN", "program": "our DFT code", "energy_above_hull_meV_per_atom": 0, "magnetic_order": "none"}, "notes_on_the_results": {"notes": ["Charges from +1 to −1 were calculated, in a supercell of 96 atoms whose images lie 9.6 Å apart. There, at one mean-value k-point, away from Γ, VASP relaxed 62 defect structures with PBEsol, and then, with r²SCAN, the best at each charge that the defect held. A relaxation stops, often at its first step in the second functional, once it is predicted to gain under 4 meV more in the first or 8 meV in the second, and that gain is counted. One that runs out of steps may have up to 50 meV left. The size correction (after Kumagai and Oba) uses a static permittivity of 7.7 to 8.3 by axis. Each of three sites of Al had its own search through the charges. The numbers here are for the site Al1, on which the defect costs least in r²SCAN, to within 0.05 eV, at a charge of 0. Of the four sites that Al has, only three were calculated.", "VASP then relaxed the perfect cell and four of the defect's structures in HSE06, on the same lattice. The perfect cell's atoms moved by up to 0.01 Å, which gained 0.01 eV, and the defect's structures were given the same moves beforehand. The valence-band top is the perfect cell's highest level, moved by r²SCAN's step from its k-point to the true top. The gap of 7.72 eV is HSE06's by our DFT code on r²SCAN's structure, plus the 0.02 eV by which relaxing widened it at the cell's k-point.", "With r²SCAN, VASP also relaxed the states that are stable or nearly so in a larger supercell, of 224 atoms whose images lie 13.2 Å apart, and corrected them likewise. That changed their energies by +0.02 eV at +1, −0.01 eV at 0 and −0.01 eV at −1. HSE06 wasn't run in that cell, and its energies at those charges are given the same changes.", "As the Fermi level rises through the gap, the defect's charge seems to go from +1 to −1. (+1/−1) isn't settled: at a charge of 0, the study in r²SCAN, with self-interaction taken out, traps its electron, and the hybrid binds it less than that study does, and by under 0.6 eV if at all, starting from a structure from that study. Whatever that state's energy, the charges +1 and −1 cross 6.77 eV above the valence-band top and 0.95 eV below the conduction-band bottom, so the donor level is at least that deep. The charge of −1 may not be stable at all, since the state at a charge of 0 may lie lower.", "Counting from the valence-band top, the study from r²SCAN's energies, in HSE06's gap of 7.70 eV on r²SCAN's structure, has (+1/0) at 6.31 eV; (0/−1) unsettled at 7.42 eV. That study's energy at a charge of 0 isn't plain r²SCAN's, whose self-interaction tends to spread a carrier. The trapped electron's energy is taken from its orbital, as calculated in the same structure without that carrier. Not all of that study's levels are settled.", "At a charge of +1, it has 6 O at 1.76 to 1.89 Å, where Al had 6 O at 1.85 to 1.99 Å. At a charge of −1, it has 4 O at 1.87 to 2.21 Å, where Al had 6 O at 1.85 to 1.99 Å (of which 2 O are now 2.31 Å away).", "The defect's own relaxation in HSE06 gained 0.01 eV at +1 and 0.02 eV at −1. With self-interaction taken out, the study in r²SCAN traps an electron 1.39 eV from the conduction-band bottom, at a charge of 0. Methods can differ by half an eV or more on such a carrier, even on one structure.", "The levels on the other sites are only for information, and are from r²SCAN's energies in the first supercell, counted from HSE06's valence-band top. On Al3 it costs 0.06 eV more in mid-gap, and has (+1/0) at 6.37 eV; (0/−1) unsettled at 7.47 eV. On Al4 it costs 0.27 eV more in mid-gap, and has (+1/0) at 6.27 eV; (0/−1) unsettled at 7.45 eV.", "These further numbers aren't settled. A state at a charge of 0 isn't counted, since a carrier is bound less than in r²SCAN with its self-interaction taken out. If it is counted, then by HSE06's own states, at +1, 0 and −1, the metastable (+1/0) lies 0.49 eV below the conduction-band bottom.", "HSE06 often makes so wide a gap too narrow, by a few tenths of an eV or, in the widest, by over 2 eV, so levels may lie further from one edge or both than is given, and one just inside the true gap may be missed."]}, "run_times": {"this_property": ["Our DFT code, r²SCAN single point (32 atoms, 36 k-points): 6 s on 16 vCPUs (AMD EPYC).", "Our DFT code, HSE06 single point with band energies (32 atoms, 24 k-points, bands at 5 k-points): 2.2 min on 16 vCPUs (AMD EPYC).", "Our DFT code, r²SCAN single point with band energies (32 atoms, 72 k-points, bands at 4 k-points): 13 s on 16 vCPUs (AMD EPYC).", "Our DFT code, r²SCAN DFPT Γ-point phonons, permittivity and Born charges with their ground state (32 atoms, 36 k-points, further k-points of its own for the field's response): 88 s on 16 vCPUs (AMD EPYC).", "pydefect, finite-size charge corrections, 88 runs: 2 to 5 s each on 4 vCPUs, summing to 4.1 min.", "Its runs, timed or not, include those on the perfect crystal, and the semilocal search for the defect's structures."]}}